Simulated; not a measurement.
{"formula": "Nd3Te4", "space_group": "I-43d", "property": "band gap", "method": {"name": "HSE06, without phonons or spin–orbit coupling", "program": "our DFT code", "known_error": "In our tests HSE06 closed several narrow gaps, of up to 0.3 eV, and an optical one of 0.75 eV. A zero can also be false where the real crystal has a lower symmetry."}, "notes": ["The calculation keeps the crystal's symmetry, so it could miss a gap that needs orbitals or charges to order, or atoms to pair.", "The remaining notes are on the crystal's structure and ground state.", "Nd is calculated as trivalent, with its 4f electrons held in the core, so their moment and levels are left out. Its PAW file is pslibrary's, regenerated with an added f projector that was set by agreement with VASP.", "The ground state's values with spin–orbit coupling are our DFT code's without it, plus the changes that VASP finds in r²SCAN, since our DFT code can't add it with our PAW files that hold 4f electrons in the core."], "structure": {"cell": {"a": 9.501}, "sites": [["Nd", "12a", 0.375, 0, 0.25], ["Te", "16c", 0.0743, 0.0743, 0.0743]], "relaxed_in": "r²SCAN+rVV10", "starting_structure": "a measured one from the Crystallography Open Database"}, "values": {"band_gap_eV": 0.0}, "ground_state": {"method": "r²SCAN+rVV10", "program": "our DFT code", "energy_above_hull_meV_per_atom": 41, "band_gap_eV": 0.0, "band_gap_with_spin_orbit_eV": 0.0, "magnetic_order_without_4f_moments": "none"}, "run_times": {"this_property": ["Our DFT code, HSE06 single point with band energies (14 atoms, 32 k-points, bands at 3 k-points): 3.4 min on 16 vCPUs (AMD EPYC)."]}}